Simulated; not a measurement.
{"formula": "Tl3Mn2USe6", "space_group": "C2/m", "property": "magnetic ground state among collinear orders", "method": {"name": "r²SCAN+rVV10", "program": "dft", "known_error": "On compounds of Ce, Yb and the actinides in our tests, it told rightly whether a magnet has a net moment or is an antiferromagnet in 29 of 41, and gave moments to 30 of 43 that have no magnetic order. Its competing phases and elements may have used any of our builds. Put on one zero, their energies agreed within 0.13 meV per atom in nine of ten, but about one magnetic run in fifty ended in another state."}, "notes": ["The moments are spins alone, and a site's is that within a sphere whose radius is about 0.4 of its atom's shortest bond.", "A label such as Se1 counts that element's sites, in the structure's order.", "The values with spin–orbit coupling rest on a further run, with no atom moved and the spins started along c. All the others leave it out. A small change in an actinide's spin doesn't show that the coupling matters little.", "A partly filled 5f shell has several states in r²SCAN, and a calculation can end in one that is up to 0.1 eV per atom above the lowest, with another gap and another ranking of the magnetic orders.", "The moments on uranium are the spins alone, without the orbital moment, which opposes the spin and is usually as large or larger. The real moments on uranium, and their order, may be quite different, or they may vanish.", "r²SCAN puts the filled 5f levels of uranium too high and the empty ones too low, so the real gap may be much wider than r²SCAN's."], "caution": "Some of these results are doubtful; see the notes after them.", "values": {"magnetic_order": "ferromagnetic", "kind_of_order_is_decided_in_this_method": false, "net_moment_μB_per_formula_unit": 11.0, "magnetisation_T": 0.41, "site_moments_μB": {"Mn": 4.38, "U": 1.61, "Se1": -0.03}, "with_spin_orbit": {"sizes_of_spin_moments_μB": {"Mn": 4.38, "U": 1.46}, "net_spin_moment_μB_per_formula_unit": 10.92}, "without_it_on_the_same_k_points": {"sizes_of_spin_moments_μB": {"Mn": 4.38, "U": 1.61}, "net_spin_moment_μB_per_formula_unit": 11.0}, "list_of_orders": [{"order": "parallel spins", "energy_meV_per_magnetic_atom": 0}, {"order": "spins opposed in none of the Mn–U pairs at 3.93 Å and half of the Mn–Mn pairs at 8.05 Å", "energy_meV_per_magnetic_atom": 0.5}, {"order": "spins opposed in none of the Mn–U pairs at 3.93 Å and all of the Mn–Mn pairs at 8.05 Å", "energy_meV_per_magnetic_atom": 1.1}, {"order": "spins opposed in all of the Mn–U pairs at 3.93 Å and all of the Mn–Mn pairs at 8.05 Å (1.2 μB on U)", "energy_meV_per_magnetic_atom": 38}]}, "structure": {"cell": {"a": 6.815, "b": 11.8, "c": 8.047, "beta": 106.38}, "sites": [["Tl", "2a", 0, 0, 0], ["Tl", "4g", 0, 0.3352, 0], ["Mn", "4h", 0, 0.1669, 0.5], ["U", "2d", 0, 0.5, 0.5], ["Se", "4i", 0.2277, 0, 0.6983], ["Se", "8j", 0.2348, 0.3311, 0.6982]], "relaxed_in": "r²SCAN+rVV10", "starting_structure": "a calculated one from the Alexandria database"}, "ground_state": {"method": "r²SCAN+rVV10", "program": "dft", "energy_above_hull_meV_per_atom": 0}, "notes_on_the_results": {"notes": ["By their coarse meshes of k-points, the list's energies can be several meV off.", "The magnetic order is undecided, since the lowest states are too close to rank with confidence. One of them has opposed spins and no net moment, and the values are for another.", "This is the lowest state found from 16 collinear starts. The list's distances and energies, per Mn or U atom, are from rougher runs with fewer k-points, on the structure relaxed from parallel spins. With the two compared states relaxed and with the full k-points, the best other state of short period (spins opposed in none of the Mn–U pairs at 3.93 Å and all of Mn–Mn at 8.05 Å) lies 1.1 meV per Mn or U atom higher. An order that turns over less often, as with two layers up and two down, or unevenly, as with one spin in four, lies closer to parallel spins, at +0.5 meV per Mn or U atom with the full k-points, but isn't counted as the best other state. The gap depends on the order: in r²SCAN+rVV10 and on the same k-points, another state, with opposed spins and no net moment, has a gap that is 0.11 eV wider. In the rougher runs, an opposed order at +1.1 meV per Mn or U atom has a gap in r²SCAN+rVV10 that is 0.23 eV wider than parallel spins'. The list leaves out further states, from +10.7 up."]}}